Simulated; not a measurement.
{"series": "Ions by the loss of I from NiIX, in the gas", "what_changes": "the ligand X", "about": "These values are gathered from the members' own records, and the series may have further members that aren't given here. A pair of members is compared in the methods that have both. The methods disagree on it if two put it in opposite orders, each by more than any stated margin, and it's otherwise too close to tell if one is within that margin. Signs are counted likewise. A percentage is null where the mean size is within the margin. Agreement between methods doesn't show that they're right.", "quantities": [{"quantity": "the threshold at 0 K of dissociative attachment, with the electron on what is lost, in eV", "methods_and_checks": ["A threshold is the least energy that an electron has to bring for the parts at rest, with no barrier or resonance calculated, and a negative one means that the step gives out energy. Single points in PySCF, in a triple-zeta basis with diffuse functions (quadruple zeta for CCSD(T)), on ωB97X-D3(BJ) structures, with a shared spin–orbit shift and, unless the value is vertical, zero-point energy. A member may never have been made. Each ion has the lowest form that any start reached. Other isomers weren't searched for, and may lie lower. Thresholds of attachment aren't checked against measurements."], "members": [{"member": "e⁻ + NiHI → NiH + I⁻ (X = H)", "note": "In r²SCAN-D4, NiHI slid away from the electronic state that it started in. In the reference determinant of B2GP-PLYP-D3(BJ), NiH is a mixture of spins (⟨S²⟩ is 1.41, against 0.75 for a pure doublet), which makes B2GP-PLYP-D3(BJ) less sure.", "ωB97M-V": -0.82, "PBE0-D3(BJ)": -0.63, "r²SCAN-D4": -0.42, "B2GP-PLYP-D3(BJ)": -0.33, "CCSD(T)": -0.8}, {"member": "e⁻ + NiI2 → NiI + I⁻ (X = I)", "ωB97M-V": -0.7, "PBE0-D3(BJ)": -0.42, "r²SCAN-D4": 0.01, "B2GP-PLYP-D3(BJ)": -1.05, "CCSD(T)": -0.56}, {"member": "e⁻ + NiI(NH2) → Ni(NH2) + I⁻ (X = NH2, amido)", "note": "In the reference determinant of CCSD(T), Ni(NH2) is a mixture of spins (⟨S²⟩ is 1.24, against 0.75 for a pure doublet), which makes CCSD(T) and B2GP-PLYP-D3(BJ) less sure. In B2GP-PLYP-D3(BJ), Ni(NH2) slid away from the electronic state that it started in.", "ωB97M-V": -0.02, "PBE0-D3(BJ)": 0.14, "r²SCAN-D4": 0.23, "B2GP-PLYP-D3(BJ)": 0.55, "CCSD(T)": 0.0}], "agreement": {"margin": 0.05, "all methods": {"on_each_member's_sign": {"agree": 1, "disagree": 0, "too_close_to_tell": 2}, "on_each_pair's_order": {"agree": 2, "disagree": 1}}, "PBE0-D3(BJ) against ωB97M-V": {"on_each_member's_sign": {"agree": 2, "disagree": 0, "too_close_to_tell": 1}, "on_each_pair's_order": {"agree": 3, "disagree": 0}, "mean_difference": 0.21, "mean_absolute_difference_as_percent_of_the_mean_size": 40.9, "mean_absolute_difference_in_changes_between_members_as_percent_of_their_mean_size": 15.0}, "r²SCAN-D4 against ωB97M-V": {"on_each_member's_sign": {"agree": 1, "disagree": 0, "too_close_to_tell": 2}, "on_each_pair's_order": {"agree": 3, "disagree": 0}, "mean_difference": 0.453, "mean_absolute_difference_as_percent_of_the_mean_size": 88.3, "mean_absolute_difference_in_changes_between_members_as_percent_of_their_mean_size": 57.5}, "B2GP-PLYP-D3(BJ) against ωB97M-V": {"on_each_member's_sign": {"agree": 2, "disagree": 0, "too_close_to_tell": 1}, "on_each_pair's_order": {"agree": 2, "disagree": 1}, "mean_difference": 0.237, "mean_absolute_difference_as_percent_of_the_mean_size": 91.6, "mean_absolute_difference_in_changes_between_members_as_percent_of_their_mean_size": 115.0}, "CCSD(T) against ωB97M-V": {"on_each_member's_sign": {"agree": 2, "disagree": 0, "too_close_to_tell": 1}, "on_each_pair's_order": {"agree": 3, "disagree": 0}, "mean_difference": 0.06, "mean_absolute_difference_as_percent_of_the_mean_size": 11.7, "mean_absolute_difference_in_changes_between_members_as_percent_of_their_mean_size": 15.0}}}, {"quantity": "the threshold at 0 K of dissociative ionisation, in eV", "methods_and_checks": ["A threshold is the least energy that an electron has to bring for the parts at rest, with no barrier or resonance calculated, and a negative one means that the step gives out energy. Single points in PySCF, in a triple-zeta basis with diffuse functions (quadruple zeta for CCSD(T)), on ωB97X-D3(BJ) structures, with a shared spin–orbit shift and, unless the value is vertical, zero-point energy. A member may never have been made. Each ion has the lowest form that any start reached. Other isomers weren't searched for, and may lie lower. The check that follows covers only the members that are marked as within it. On 16 measured thresholds of dissociative ionisation (of halomethanes, three hydrides and three carbonyls), ωB97M-V is off by a mean of 0.25 eV (2.1%), which passes the limit of 3% that was set beforehand, as do its trends."], "members": [{"member": "e⁻ + NiHI → NiH⁺ + I + 2 e⁻ (X = H)", "note": "In r²SCAN-D4, NiHI slid away from the electronic state that it started in.", "ωB97M-V": 10.69, "PBE0-D3(BJ)": 10.83, "r²SCAN-D4": 11.12, "B2GP-PLYP-D3(BJ)": 10.72, "CCSD(T)": 10.73}, {"member": "e⁻ + NiI2 → NiI⁺ + I + 2 e⁻ (X = I)", "note": "The methods disagree on the spin of NiI⁺: the singlet is lower in B2GP-PLYP-D3(BJ), by up to 0.43 eV. The relaxed NiI⁺ is taken as the triplet in every method. The spin–orbit shift, which is only rough for a transition metal's ions, is 0.45 eV for this value. Its own record has more doubts.", "ωB97M-V": 10.82, "PBE0-D3(BJ)": 10.98, "r²SCAN-D4": 11.13, "B2GP-PLYP-D3(BJ)": 11.14, "CCSD(T)": 11.04}, {"member": "e⁻ + NiI(NH2) → Ni(NH2)⁺ + I + 2 e⁻ (X = NH2, amido)", "ωB97M-V": 10.48, "PBE0-D3(BJ)": 10.61, "r²SCAN-D4": 10.82, "B2GP-PLYP-D3(BJ)": 10.11, "CCSD(T)": 10.57}], "agreement": {"margin": 0.05, "all methods": {"on_each_member's_sign": {"agree": 3, "disagree": 0}, "on_each_pair's_order": {"agree": 2, "disagree": 0, "too_close_to_tell": 1}}, "PBE0-D3(BJ) against ωB97M-V": {"on_each_member's_sign": {"agree": 3, "disagree": 0}, "on_each_pair's_order": {"agree": 3, "disagree": 0}, "mean_difference": 0.143, "mean_absolute_difference_as_percent_of_the_mean_size": 1.3, "mean_absolute_difference_in_changes_between_members_as_percent_of_their_mean_size": 8.8}, "r²SCAN-D4 against ωB97M-V": {"on_each_member's_sign": {"agree": 3, "disagree": 0}, "on_each_pair's_order": {"agree": 2, "disagree": 0, "too_close_to_tell": 1}, "mean_difference": 0.36, "mean_absolute_difference_as_percent_of_the_mean_size": 3.4, "mean_absolute_difference_in_changes_between_members_as_percent_of_their_mean_size": 35.3}, "B2GP-PLYP-D3(BJ) against ωB97M-V": {"on_each_member's_sign": {"agree": 3, "disagree": 0}, "on_each_pair's_order": {"agree": 3, "disagree": 0}, "mean_difference": -0.00667, "mean_absolute_difference_as_percent_of_the_mean_size": 2.3, "mean_absolute_difference_in_changes_between_members_as_percent_of_their_mean_size": 202.9}, "CCSD(T) against ωB97M-V": {"on_each_member's_sign": {"agree": 3, "disagree": 0}, "on_each_pair's_order": {"agree": 3, "disagree": 0}, "mean_difference": 0.117, "mean_absolute_difference_as_percent_of_the_mean_size": 1.1, "mean_absolute_difference_in_changes_between_members_as_percent_of_their_mean_size": 52.9}}}, {"quantity": "the threshold at 0 K of dissociative attachment, with the electron on what remains, in eV", "methods_and_checks": ["A threshold is the least energy that an electron has to bring for the parts at rest, with no barrier or resonance calculated, and a negative one means that the step gives out energy. Single points in PySCF, in a triple-zeta basis with diffuse functions (quadruple zeta for CCSD(T)), on ωB97X-D3(BJ) structures, with a shared spin–orbit shift and, unless the value is vertical, zero-point energy. A member may never have been made. Each ion has the lowest form that any start reached. Other isomers weren't searched for, and may lie lower. Thresholds of attachment aren't checked against measurements."], "members": [{"member": "e⁻ + NiHI → NiH⁻ + I (X = H)", "note": "The methods disagree on the spin of NiH⁻: the singlet is lower in B2GP-PLYP-D3(BJ), by up to 0.58 eV. The relaxed NiH⁻ is taken as the triplet in every method. In r²SCAN-D4, NiHI slid away from the electronic state that it started in.", "ωB97M-V": 1.76, "PBE0-D3(BJ)": 1.87, "r²SCAN-D4": 1.97, "B2GP-PLYP-D3(BJ)": 2.2, "CCSD(T)": 1.71}, {"member": "e⁻ + NiI2 → NiI⁻ + I (X = I)", "note": "The methods disagree on the spin of NiI⁻: the singlet is lower in B2GP-PLYP-D3(BJ), by up to 0.68 eV. The relaxed NiI⁻ is taken as the triplet in every method. In B2GP-PLYP-D3(BJ), NiI⁻ slid away from the electronic state that it started in.", "ωB97M-V": 0.87, "PBE0-D3(BJ)": 1.11, "r²SCAN-D4": 1.36, "B2GP-PLYP-D3(BJ)": 1.37, "CCSD(T)": 1.02}, {"member": "e⁻ + NiI(NH2) → Ni(NH2)⁻ + I (X = NH2, amido)", "note": "The methods disagree on the spin of Ni(NH2)⁻: the singlet is lower in B2GP-PLYP-D3(BJ), by up to 0.45 eV. The relaxed Ni(NH2)⁻ is taken as the triplet in every method. In CCSD(T), Ni(NH2)⁻ slid away from the electronic state that it started in.", "ωB97M-V": 2.21, "PBE0-D3(BJ)": 2.32, "r²SCAN-D4": 2.4, "B2GP-PLYP-D3(BJ)": 2.41, "CCSD(T)": 2.25}], "agreement": {"margin": 0.05, "all methods": {"on_each_member's_sign": {"agree": 3, "disagree": 0}, "on_each_pair's_order": {"agree": 3, "disagree": 0}}, "PBE0-D3(BJ) against ωB97M-V": {"on_each_member's_sign": {"agree": 3, "disagree": 0}, "on_each_pair's_order": {"agree": 3, "disagree": 0}, "mean_difference": 0.153, "mean_absolute_difference_as_percent_of_the_mean_size": 9.5, "mean_absolute_difference_in_changes_between_members_as_percent_of_their_mean_size": 9.7}, "r²SCAN-D4 against ωB97M-V": {"on_each_member's_sign": {"agree": 3, "disagree": 0}, "on_each_pair's_order": {"agree": 3, "disagree": 0}, "mean_difference": 0.297, "mean_absolute_difference_as_percent_of_the_mean_size": 18.4, "mean_absolute_difference_in_changes_between_members_as_percent_of_their_mean_size": 22.4}, "B2GP-PLYP-D3(BJ) against ωB97M-V": {"on_each_member's_sign": {"agree": 3, "disagree": 0}, "on_each_pair's_order": {"agree": 3, "disagree": 0}, "mean_difference": 0.38, "mean_absolute_difference_as_percent_of_the_mean_size": 23.6, "mean_absolute_difference_in_changes_between_members_as_percent_of_their_mean_size": 22.4}, "CCSD(T) against ωB97M-V": {"on_each_member's_sign": {"agree": 3, "disagree": 0}, "on_each_pair's_order": {"agree": 3, "disagree": 0}, "mean_difference": 0.0467, "mean_absolute_difference_as_percent_of_the_mean_size": 5.0, "mean_absolute_difference_in_changes_between_members_as_percent_of_their_mean_size": 14.9}}}]}